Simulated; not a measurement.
{"formula": "CsClO4", "space_group": "F-43m", "property": "large polarons", "method": {"name": "r²SCAN, by Fröhlich's model and Feynman's solution of it, from the band masses, the Born charges and the vibrations at Γ", "program": "dft", "known_error": "In our tests on six simple semiconductors and halides, the electrons' coupling lay within 20% of the value that follows from measurements in five (listed by Devreese, arXiv:cond-mat/0004497) and was half of it in CuCl (whose measured phonon we took from memory), and holes, edges of d or f bands and compounds of Pb, Bi or Po weren't tested."}, "notes": ["Masses are in electron masses, at the polar phonons' energy from each band edge, and α is the Fröhlich coupling. The model leaves out short-range forces, which can trap a carrier whatever its α.", "The remaining notes are on the crystal's structure and ground state.", "A real form can lie above another if it is made at high pressure or temperature. DFT can also misrank two forms, as r²SCAN puts rutile above anatase, and hcp Co above bcc.", "The gap in r²SCAN is typically 20 to 30% too narrow, by our tests."], "caution": "The crystal's structure or ground state is in some doubt; see the notes after the results.", "values": {"electron_frohlich_coupling": 5.47, "electron_polaron_binding_meV": 127, "electron_polaron_mass_m_e": 2.9, "hole_frohlich_coupling": null, "hole_polaron_binding_meV": null, "hole_polaron_mass_m_e": null, "mean_longitudinal_polar_phonon_meV": 21}, "structure": {"cell": {"a": 7.895}, "sites": [["Cs", "4a", 0, 0, 0], ["Cl", "4b", 0.5, 0.5, 0.5], ["O", "16e", 0.3939, 0.3939, 0.3939]], "relaxed_in": "r²SCAN", "starting_structure": "a calculated one from the Materials Project"}, "ground_state": {"method": "r²SCAN", "program": "dft", "energy_above_hull_meV_per_atom": 32, "magnetic_order": "none"}, "notes_on_the_results": {"notes": ["ε∞ is 2.11 and ε₀ is 4.64, and 1/ε∞ − 1/ε₀, as a mean over directions, is 0.259. The longitudinal polar modes that screen most lie between 13 and 143 meV. One mean stands for them only roughly.", "Electrons, at Γ: the conductivity mass is 0.57, and α uses ⟨√m⟩² = 0.57. Summed over the polar modes, α is 5.47, and with a mean phonon of 21 meV the length √(ħ/2mω) is 17.7 Å. The polaron is bound by 127 meV, and its mass is 2.9.", "Holes, at L: the conductivity mass is 4.8, and α uses ⟨√m⟩² = 5.9. Summed over the polar modes, α is 17.54, and with a mean phonon of 21 meV the length √(ħ/2mω) is 5.5 Å. The polaron is bound by 760 meV, and its mass is 27000. With the band's anisotropy, the coupling is taken to add to the polaron's mass as α = 23.61 would in a round band. By direction and band, the masses run from about 3.1 to 35 or more, so one mass stands for them only roughly. The polaron's binding and mass are unsure, since so strongly coupled a carrier may well trap itself and hop, which a large polaron's model doesn't describe. None of these numbers for the holes counts as a value, since in r²SCAN another valley at Γ, or a flat stretch of the band, lies within 0.05 eV of their edge, and the model leaves that out.", "The remaining notes are on the crystal's structure and ground state.", "Another structure of this formula, one from the Materials Project in space group Pnma, lies 15 meV per atom below the crystal."]}, "run_times": {"this_property": ["r²SCAN DFPT Γ-point phonons, permittivity and Born charges with their ground state (6 atoms, 4×4×4 k-mesh, further k-points of its own for the field's response): 28 s on 4 vCPUs (Intel Xeon).", "r²SCAN single point with band energies, 4 runs (6 atoms, 4×4×4 k-mesh): from 6 s (bands at 2 k-points) to 14 s (bands at 49 k-points) on 4 vCPUs (Intel Xeon), summing to 35 s.", "Together these used 4.2 vCPU-minutes."]}}